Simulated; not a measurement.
{"formula": "Fe2TiAl", "space_group": "P4/mmm", "property": "magnetic ordering temperature, exchange couplings and magnons", "method": {"name": "r²SCAN linear response, with a classical Monte Carlo", "program": "The DFT code and UppASD 6.0.2"}, "notes": ["These values belong to the calculated collinear order, which may well not be the real one, and another order would have others.", "The spins are turned slightly, with all the electrons free to relax, and the energy is mapped on E = −Σ J e·e over pairs of unit vectors, so a positive J favours parallel spins.", "The Curie–Weiss temperature is much rougher than an ordering temperature, and can have the wrong sign where couplings compete.", "A coupling's neighbours are the number of such pairs that an atom of its first site has, on average.", "The remaining notes are on the crystal's structure and ground state.", "r²SCAN puts the magnetic metals Cr, Fe and Co too low in energy beside many of their compounds, so one that has been made can seem unstable, most of all where that element is among its competing phases.", "r²SCAN can give a metal moments that are too large, or that the real one lacks, and can choose the wrong order."], "caution": "Some of these results are doubtful; see the notes after them.", "values": {"curie_temperature_K": 599, "mean_field_temperature_K": 790, "curie_weiss_temperature_K": 790, "model_keeps_the_order": true, "magnon_bandwidth_meV": 651, "spin_wave_stiffness_meV_Å2": 761, "exchange_stiffness_pJ_per_m": 16, "mean_spins_with_what_they_induce_μB": {"Fe": 1.34}, "chief_couplings": [{"pair": "Fe–Fe", "distance_Å": 2.61, "neighbours": 1, "J_meV": -4.8}, {"pair": "Fe–Fe", "distance_Å": 2.9, "neighbours": 1, "J_meV": 48.6}, {"pair": "Fe–Fe", "distance_Å": 3.08, "neighbours": 4, "J_meV": 30.9}, {"pair": "Fe–Fe", "distance_Å": 4.04, "neighbours": 4, "J_meV": 6.9}, {"pair": "Fe–Fe", "distance_Å": 4.36, "neighbours": 4, "J_meV": -6.9}, {"pair": "Fe–Fe", "distance_Å": 5.08, "neighbours": 4, "J_meV": 6.0}, {"pair": "Fe–Fe", "distance_Å": 7.03, "neighbours": 8, "J_meV": 2.5}, {"pair": "Fe–Fe", "distance_Å": 8.13, "neighbours": 1, "J_meV": -15.0}]}, "measured": ["Measured on Fe2TiAl (Fm-3m): Curie temperature 123 K."], "structure": {"cell": {"a": 3.083, "c": 5.516}, "sites": [["Fe", "2g", 0, 0, 0.2631], ["Ti", "1c", 0.5, 0.5, 0], ["Al", "1d", 0.5, 0.5, 0.5]], "relaxed_in": "r²SCAN", "starting_structure": "a calculated one from the Open Quantum Materials Database"}, "ground_state": {"method": "r²SCAN", "program": "dft", "energy_above_hull_meV_per_atom": 89, "magnetic_order": "ferrimagnetic"}, "notes_on_the_results": {"notes": ["In this calculation it is a metal. The moments on Ti (1.00 μB) and Al (0.13 μB) count as induced, and not as spins. Induced moments are by Hirshfeld's partitioning.", "All of one atom's couplings add up to: Fe +204 meV. The model fades them out between 12 and 24 Å, and each sum is of the faded ones, though the chief couplings are given whole.", "In the model this order is stable against every small turn, so no spiral, canting or other order lies lower.", "Couplings that oppose this order cancel 36% of those that favour it. The Monte Carlo's figure is sensitive to errors in that share.", "The magnons are from linear spin-wave theory without anisotropy. Their stiffness is the geometric mean of three principal values that run from 690 to 920 meV Å². The higher magnons would be broadened by the electrons' spin flips.", "The response is on a k-mesh of 1,728 points, with a smearing of 0.1 eV.", "A metal's distant couplings converge slowly. In our test on 142 metals of up to 16 atoms, by the force theorem, a k-mesh 1.5 times as fine, with the couplings faded out by 36 Å, changed the mean-field temperature by a median 1%. It changed those stiffnesses and magnon speeds that we would give as values by a median 3%, and one in ten by over 14%, and it reversed the order's stability against small turns in 9 of the metals.", "The remaining notes are on the crystal's structure and ground state.", "Another structure of this formula, one from the Materials Project in space group Fm-3m, lies 46 meV per atom below the crystal."]}, "run_times": {"this_property": ["r²SCAN single point (4 atoms, 294 k-points, spin-polarised, light settings): 7 s on 4 vCPUs (Intel Xeon).", "r²SCAN single point with exchange couplings (4 atoms, 1,728 k-points, spin-polarised): 5.9 min on 4 vCPUs (Intel Xeon).", "UppASD, classical Heisenberg Monte Carlo temperature scan with the model's ground state and spin waves (2 spins and 2,208 couplings per cell, supercells of some thousands of spins): 8.4 min on 4 vCPUs (AMD EPYC).", "Together these used 58 vCPU-minutes."]}}